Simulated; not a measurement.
{"film": "amorphous sp²-bonded BN", "guest": "Mg", "method": "Plane-wave PAW DFT in our DFT code, at Γ, in fixed periodic cells with one added atom of the guest. Many starts were proposed by a learned potential, and r²SCAN found every structure here, with a cutoff of 330 eV, coarse grids and a held total spin. Energies are single points at those structures, with a free spin and the program's search for lower electronic states, in r²SCAN, r²SCAN+rVV10 and PBEsol at 570 eV, and in HSE06 and DD-PBE0 at 510 eV. (The cutoffs are smooth, and the program's warnings quote their upper ends, 10% higher.) Another method may prefer another site, spin or path than r²SCAN's. DD-PBE0 is PBE0 with 1/ε∞ of exact exchange, here 0.27. A full shell with a wide gap was tested for a magnetic state only in r²SCAN. There is no spin–orbit coupling, and no thermal or zero-point term. A cell's highest filled and lowest empty Kohn–Sham levels are given where they lie at the guest, shifted for its images, which can put them outside the gap.", "cells": "The film is modelled by 5 periodic cells, with no surface, which were chosen from 12 for a low energy and a wide gap. Each was built from chosen groups, with no dangling bond, by Wooten, Winer and Weaire's bond switching on our own rough springs, at a chosen 2.1 g/cm³, so its chemistry is assumed, and a deposited film has more defects. The learned potential PET-MAD-S 1.6 then relaxed each, with or without a brief anneal, and kept whichever of 20 or more local disturbances lowered it, and r²SCAN+rVV10 relaxed it to zero stress. This record uses 3 of them.", "check_against_measurements": "We found no measured energy of solution or charge level to check these against. Ten ions' bonds in silica, two silicate glasses and As₂Se₃ were a mean of 3.7% from those in X-ray absorption, and mostly too long, which missed our mark of 3%. The measured ions have compensating charges nearby, which these lack, and six are in a glass of another composition.", "known_errors": "Cells scatter by a median 0.14 eV, and in 10 trials another seed's first search moved the stablest energy by a mean of 0.15 eV (each about 6% of a typical one), and at worst by 0.65 eV. In cells four times as large, 9 energies at charge +1 moved by a mean of 0.02 eV (about 1%), 16 at +2 by 0.10 eV (2%), and 10 at higher charges by 0.25 eV (5%), and at worst by 0.53 eV. About a tenth of charged sites have a potential that is centred away from the guest, and can be further off. VASP's r²SCAN, at the same structures, differed from 21 energies of solution by a mean of 0.04 eV (1.5%). A search twice as hard found a site over 0.1 eV lower for 16 of 81 charges, and ended that much higher for 3. Real films have rarer and deeper sites, and other defects, than a few small cells do, and their density may differ.", "film_alone": {"atoms_in_a_cell": {"B": 66, "N": 66}, "density_g_per_cm3": 2.14, "r²SCAN_permittivity_at_Γ_as_a_median_of_three_cells": {"static": 5.74, "optical": 3.69}, "gap_at_Γ_eV": {"r²SCAN": 2.53, "r²SCAN+rVV10": 2.5, "PBEsol": 1.99, "HSE06": 3.39, "DD-PBE0": 4.33}, "flaws_summed_over_these_cells": {"B with 4 bonds": 2}}, "definitions": "An energy of solution is that of moving one atom from its own crystal (hcp Mg, relaxed in each semilocal method on a dense mesh), or from the vacuum, to the lowest site found in a cell. Any electrons go to or from the middle of that method's gap. A real contact sets another Fermi level, and each eV higher adds the charge × 1 eV, so a negative energy needn't mean that the metal dissolves. A charge is the whole cell's, and needn't be the guest's oxidation state. Its images are corrected by Kumagai and Oba's scheme. Charges from 0 to +2 were tried. A learned potential relaxed over 100 starts in a cell, in its voids and its bonds, and at each charge r²SCAN relaxed the lowest few and some others. In cell 2 r²SCAN also started from low sites found there for Mn. In cell 3 r²SCAN also started from low sites found there for Co. The guest replaces no atom, so a slow reaction with the film could end lower. A charge has values only if r²SCAN leaves no loose electron, hole or spin in the film in at least half of the cells, though the film's own bonds may take up or give a pair of electrons. A level under 0 or over the gap lies in a band. Two of the film's atoms count as bonded up to 0.33 Å over their covalent radii's sum, unless both are Si, Ge, B or P and they share two or more N, O or C neighbours. A bond is listed as broken or made only if their distance also changes by over 0.5 Å, and a metal's contacts with metals, Si or Ge aren't listed.", "stablest_charge_at_mid-gap": {"r²SCAN": "0", "r²SCAN+rVV10": "0", "PBEsol": "0", "HSE06": "0", "DD-PBE0": "0"}, "its_mean_energy_of_solution_eV": {"from_its_crystal": {"r²SCAN+rVV10": -2.35, "PBEsol": -2.36}, "from_the_free_atom": {"r²SCAN+rVV10": -4.16, "PBEsol": -4.08, "HSE06": -3.71, "DD-PBE0": -3.72}}, "mean_charge_levels_over_the_valence_edge_eV": {"r²SCAN": {"+2/0": 0.71}, "r²SCAN+rVV10": {"+2/0": 0.69}, "PBEsol": {"+2/0": 0.38}, "HSE06": {"+2/0": 1.34}, "DD-PBE0": {"+2/0": 1.84}}, "methods_agree_on": {"the_stablest_charge": true, "the_sign_from_its_crystal": true, "the_sign_from_the_free_atom": true}, "by_charge": {"0": {"mean_from_its_crystal_eV": {"r²SCAN+rVV10": -2.35, "PBEsol": -2.36}, "mean_from_the_free_atom_eV": {"r²SCAN+rVV10": -4.16, "PBEsol": -4.08, "HSE06": -3.71, "DD-PBE0": -3.72}, "r²SCAN_lowest_sites": {"cell 1": {"from_its_crystal_eV": -1.48, "film's_bonds_changed": {"broken": {"B–N": 2}, "made": {"B–B": 1, "B–N": 4}}, "neighbours_Å": "N 2.08, N 2.27, N 2.35, N 2.36, N 2.39, N 2.53, B 2.54, B 2.54, N 2.63", "guest's_Bader_charge_e": 1.73, "cell's_moment_μB": 0, "atoms_within_3.6_Å_of_the_guest_xyz": "N 0.64 -1.25 1.53; N -2.09 -0.86 0.26; N 0.08 -0.32 -2.33; N -0.16 -2.24 -0.73; N -0.02 2.39 -0.08; B -0.04 -2.30 0.85; N 2.07 -1.06 -1.00; B 0.89 -1.54 -1.81; B 2.41 0.28 -0.76; N 1.72 1.38 -1.45; B 0.66 0.98 -2.41; B -1.68 -1.93 -0.99; B -1.80 -1.66 1.43; B 1.41 2.46 -0.48; B -2.80 0.40 0.61; B -0.48 3.02 1.19; B -1.23 -0.56 -3.01; B 1.76 -1.70 2.28; N 3.28 0.64 0.35; N -2.17 -1.36 -2.31; B 2.94 0.56 1.74; B -0.64 3.24 -1.12; N -3.28 1.35 -0.40; N -2.84 0.92 1.97"}, "cell 2": {"film's_bonds_changed": {"broken": {"B–N": 6}, "made": {"B–N": 5, "B–B": 1}}, "neighbours_Å": "N 1.94, N 2.06, N 2.21", "guest's_Bader_charge_e": 1.73, "cell's_moment_μB": 0, "atoms_within_3.6_Å_of_the_guest_xyz": "N 1.01 -1.65 0.17; N -1.33 -0.28 -1.55; N -0.58 -1.02 1.88; B 0.76 -1.74 1.55; B -0.45 -1.04 -2.43; N 2.51 1.19 0.64; B -1.81 0.99 -2.07; B -1.71 -1.90 1.73; B -0.89 -0.07 2.96; N 0.53 -0.28 -3.11; B 0.47 1.16 -2.91; B 3.17 0.09 -0.23; B 1.99 -2.46 -0.39; B -2.24 -1.64 -1.73; N -0.85 1.90 -2.73; N 3.07 -0.08 -1.62; N -2.60 -2.26 -0.44; N -1.02 -2.36 -2.38; N -1.80 1.12 2.87"}, "cell 3": {"from_its_crystal_eV": -2.28, "film's_bonds_changed": {"broken": {"B–N": 6}, "made": {"B–B": 1, "B–N": 7}}, "neighbours_Å": "N 2.10, N 2.13, N 2.29, N 2.37", "guest's_Bader_charge_e": 1.72, "cell's_moment_μB": 0, "atoms_within_3.6_Å_of_the_guest_xyz": "N -1.86 -0.43 0.88; N 0.10 1.91 -0.93; N 1.46 0.25 1.75; N 0.73 -1.86 -1.28; B -1.24 -1.04 1.98; B -1.30 2.11 -0.74; B 2.24 -0.91 1.28; N -1.72 2.03 0.63; B -2.24 0.89 1.30; B 0.94 -2.65 0.01; N 1.46 -2.12 1.24; N -0.73 -0.10 3.05; B 0.66 0.20 3.10; B 1.89 -1.42 -2.13; B 1.23 2.94 -0.20; B 2.39 1.41 1.74; B -0.41 -2.54 -2.06; N 2.38 2.28 0.58; N -0.79 -2.42 2.18; B 0.48 2.57 -2.17; B 0.63 -2.40 2.48; N 3.08 -0.75 -1.69"}}}, "+2": {"mean_from_its_crystal_eV": {"r²SCAN": -1.12, "r²SCAN+rVV10": -1.23, "PBEsol": -1.14}, "mean_from_the_free_atom_eV": {"r²SCAN": -2.83, "r²SCAN+rVV10": -3.04, "PBEsol": -2.85, "HSE06": -2.99, "DD-PBE0": -3.06}, "r²SCAN_lowest_sites": {"cell 1": {"from_its_crystal_eV": -0.39, "charge_correction_in_that_eV": 1.11, "film's_bonds_changed": {"broken": {"B–N": 1}, "made": {"B–N": 1}}, "neighbours_Å": "N 1.94, N 2.09, N 2.21, N 2.26, N 2.42", "guest's_Bader_charge_e": 1.73, "cell's_moment_μB": 0, "atoms_within_3.6_Å_of_the_guest_xyz": "N -0.95 -0.28 1.66; N -0.08 2.05 -0.40; N -0.16 -1.44 -1.66; N -2.17 0.55 -0.32; N 0.08 -2.34 0.64; B -2.20 -0.10 1.03; B 1.13 -0.79 -2.01; B -0.74 -1.66 1.73; B -1.63 1.94 -0.41; B 0.69 1.92 -1.68; N 0.92 0.66 -2.42; B -0.24 -2.63 -0.75; B -1.17 -0.98 -2.62; B -3.11 -0.05 -1.29; N 2.44 -1.25 -2.03; B 0.12 3.42 0.27; N -2.57 -0.90 -2.35"}, "cell 2": {"from_its_crystal_eV": -1.04, "charge_correction_in_that_eV": 1.06, "film's_bonds_changed": {"broken": {"B–N": 2}, "made": {"B–N": 2}}, "neighbours_Å": "N 1.98, N 2.13, N 2.31, N 2.34, N 2.51", "guest's_Bader_charge_e": 1.73, "cell's_moment_μB": 0, "atoms_within_3.6_Å_of_the_guest_xyz": "N -1.44 1.28 -0.43; N 1.71 -0.39 1.21; N -0.44 0.14 2.27; N 0.76 -2.20 -0.15; N 0.23 -0.90 -2.33; B 1.14 -1.76 -1.52; B -1.96 1.48 0.84; B 1.00 -0.03 2.42; B 1.48 -1.92 1.06; B -1.06 -1.52 -2.07; B -1.24 2.41 -1.26; B -0.61 1.63 2.68; B -0.32 -3.18 -0.33; N -1.21 -2.79 -1.37; N -1.41 2.43 1.86; B -1.02 -0.97 3.07; N 0.02 3.15 -1.26; N -3.08 0.70 1.37; B 3.14 -0.46 1.40; N -2.43 -1.19 -2.18"}, "cell 3": {"from_its_crystal_eV": -1.92, "charge_correction_in_that_eV": 0.51, "film's_bonds_changed": {"broken": {"B–N": 5}, "made": {"B–N": 7}}, "neighbours_Å": "N 2.09, N 2.10, N 2.26, N 2.46, N 2.65", "guest's_Bader_charge_e": 1.73, "cell's_moment_μB": 0, "highest_filled_level": {"over_the_film's_valence_edge_eV": -0.91, "share_on_the_guest": 0.01}, "atoms_within_3.6_Å_of_the_guest_xyz": "N 0.11 1.84 -0.99; N -1.86 -0.51 0.82; N 1.49 0.18 1.69; N 0.75 -1.94 -1.31; B -1.23 -1.12 1.90; B -1.29 2.04 -0.79; N -1.71 1.95 0.57; B -2.25 0.81 1.25; B 2.27 -0.98 1.22; N 1.48 -2.18 1.16; B 0.96 -2.74 -0.05; N -0.70 -0.21 2.99; B 0.68 0.15 3.01; B 1.25 2.87 -0.25; B 1.92 -1.45 -2.11; B 2.42 1.34 1.68; N 2.40 2.21 0.52; N -0.78 -2.51 2.07; B 0.49 2.49 -2.22; B -0.38 -2.64 -2.07; B 0.62 -2.47 2.32"}}}}, "charges_with_no_value": {"+1": "In r²SCAN much of the spin lies in the film, away from the guest, in most or all of the cells."}, "doubts": ["Some of these results are doubtful; see the notes after them."], "notes_on_the_results": {"doubts": ["No lower charge than the stablest was tried.", "At charge 0 in cell 3, the film ends 3.32 eV lower in r²SCAN once the guest is taken out again, and that gain isn't counted.", "At charge 0, the cells' sites rank quite differently in PBEsol than in r²SCAN, so the mean there is probably too high, and its levels unsure.", "At charge +2 in cell 2, the film ends 1.92 eV lower in r²SCAN once the guest is taken out again, and that gain isn't counted.", "At charge +2 in cell 3, the film ends 3.32 eV lower in r²SCAN once the guest is taken out again, and that gain isn't counted."]}, "run_times": ["the guest's starting places, by geometry alone, 3 runs: 12 s each on 4 vCPUs (AMD EPYC).", "relaxations with a learned potential, and not DFT, 18 runs (133 atoms): 7 to 34 s each on one shared H100.", "relaxations at each charge, in r²SCAN at the searches' cutoff, in our DFT code, 3 runs (133 atoms): 1,450 to 1,748 s each on 8 vCPUs (Intel Xeon).", "relaxations at each charge, in r²SCAN at the searches' cutoff, in our DFT code, 8 runs (133 atoms): 33 to 396 s each on 4 vCPUs (AMD EPYC 9755, Intel Xeon).", "single points in r²SCAN, then r²SCAN+rVV10, then PBEsol, with the search for lower states, in our DFT code, 9 runs (132 to 133 atoms): 33 to 146 s each on 8 vCPUs (AMD EPYC, AMD EPYC 9755, Intel Xeon).", "single points in HSE06, then DD-PBE0, with the search for lower states, in our DFT code, 3 runs (132 atoms): 12 to 15 s each on one H200.", "relaxations of the film with the guest taken out, in r²SCAN at the searches' cutoff, in our DFT code, 7 runs (132 atoms): 122 to 518 s each on 4 vCPUs (AMD EPYC 9755, Intel Xeon).", "single points in r²SCAN, with the search for lower states, in our DFT code, 7 runs (132 atoms): 38 to 279 s each on 8 vCPUs (AMD EPYC 9755, Intel Xeon).", "single points in HSE06, then DD-PBE0, with the search for lower states, in our DFT code, 5 runs (133 atoms): 13 to 25 s each on one H100.", "single points in HSE06, then DD-PBE0, with the search for lower states, in our DFT code (133 atoms): 125 s on 16 vCPUs (Intel Xeon).", "the free atom in r²SCAN, in our DFT code (1 atoms): 39 s on 8 vCPUs (AMD EPYC).", "the free atom in r²SCAN+rVV10, in our DFT code (1 atoms): 51 s on 8 vCPUs (AMD EPYC).", "the free atom in PBEsol, in our DFT code (1 atoms): 7 s on 8 vCPUs (AMD EPYC).", "the free atom in HSE06, in our DFT code (1 atoms): 27 s on 8 vCPUs (AMD EPYC).", "the free atom in DD-PBE0, in our DFT code (1 atoms): 29 s on 8 vCPUs (AMD EPYC).", "the guest's own crystal, relaxed in r²SCAN, in our DFT code (2 atoms): 18 s on 8 vCPUs (AMD EPYC).", "the guest's own crystal, relaxed in r²SCAN+rVV10, in our DFT code (2 atoms): 13 s on 8 vCPUs (AMD EPYC).", "the guest's own crystal, relaxed in PBEsol, in our DFT code (2 atoms): 9 s on 8 vCPUs (AMD EPYC)."]}